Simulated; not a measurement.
{"formula": "Ca5Sn2As6", "space_group": "Pbam", "property": "point defect", "of": {"defect": "Ca vacancy", "site": ["Ca", "4g", 0.128, 0.5656, 0]}, "method": {"name": "HSE06 supercell at one k-point, with the atoms held where r²SCAN+rVV10 left them after a search in PBEsol, and corrected for its size", "program": "VASP 6.6.1, with our DFT code for the band gap and the permittivities, and pydefect 0.10.1 for the correction"}, "notes": ["Charges from +2 to −2 were calculated, in a supercell of 78 atoms whose images lie 11.8 Å apart. There, at one mean-value k-point, away from Γ, VASP relaxed 35 defect structures with PBEsol, and then, with r²SCAN+rVV10, the best at each charge that the defect held. A relaxation stops, often at its first step in the second functional, once it is predicted to gain under 4 meV more in the first or 8 meV in the second, and that gain is counted. One that runs out of steps may have up to 50 meV left. The size correction (after Kumagai and Oba) uses a static permittivity of 18 to 21 by axis. Of three sites it is on the one that is lowest at a charge of −2, by 0.05 and 0.09 eV in PBEsol. Its other charges were started only there, and on another site its levels may differ.", "A shallow level's depth isn't the hybrid's own, since the model takes its mass and permittivity from the study in r²SCAN."], "caution": "Some of these results are doubtful; see the notes after them.", "structure": {"cell": {"a": 11.806, "b": 13.577, "c": 4.124}, "sites": [["Ca", "2a", 0, 0, 0], ["Ca", "4g", 0.1234, 0.2396, 0], ["Ca", "4g", 0.128, 0.5656, 0], ["Sn", "4h", 0.2141, 0.8927, 0.5], ["As", "4g", 0.1259, 0.7982, 0], ["As", "4h", 0.0674, 0.3877, 0.5], ["As", "4h", 0.1693, 0.0808, 0.5]], "relaxed_in": "r²SCAN+rVV10", "starting_structure": "a calculated one from the Materials Project"}, "values": {"host_band_gap_eV": 0.8, "stable_charges": [2, -1, -2], "further_charges_may_be_stable": true, "transition_levels": [{"charges": "+2/-1", "above_valence_band_eV": null, "below_conduction_band_eV": null}, {"charges": "-1/-2", "above_valence_band_eV": 0.05, "below_conduction_band_eV": 0.75, "kind": "shallow acceptor"}]}, "ground_state": {"method": "r²SCAN+rVV10", "program": "our DFT code", "energy_above_hull_meV_per_atom": 0, "magnetic_order": "none"}, "notes_on_the_results": {"notes": ["VASP then ran HSE06 on five of the defect's structures and on the perfect cell, with the atoms held. Those are the states that were stable in r²SCAN or might become so, and the hybrid hasn't tested any other charge. The valence-band top is the perfect cell's highest level, moved by r²SCAN's step from its k-point to the true top, and the gap of 0.8 eV is HSE06's by our DFT code. These values leave out spin–orbit coupling, which hardly changes the ground state's gap.", "A hybrid can put a charge's structures and spins in another order than r²SCAN+rVV10 does, and tends to favour bonds between anions. So any other one that r²SCAN+rVV10 had relaxed was to be repeated too, if by r²SCAN+rVV10's differences of energy it would come within 0.2 eV of being stable in HSE06, or within 0.8 eV where it has more such bonds than r²SCAN+rVV10's choice. That added one run, at a charge of +2, but that changes none of the stable states.", "As the Fermi level rises through the gap, the defect's charge goes from +2 to −1, then −2. (−1/−2) is shallow: no deeper state of its hole was found, and a hydrogen-like model with a calculated band mass of 0.36 free-electron masses binds it by roughly 0.052 eV.", "Counting from the valence-band top, the study from r²SCAN+rVV10's energies, in the same gap, has (0/−1) shallow, about 0.013 eV from the valence-band top by a hydrogen-like model; (−1/−2) shallow, about 0.052 eV from the valence-band top by a hydrogen-like model.", "At a charge of −2, its 7 nearest As (at first 3.16 to 3.26 Å away) move about 0.1 Å outwards, its 2 nearest Ca (at first 3.51 to 3.77 Å away) move by 0.2 to 0.5 Å inwards, and its 2 nearest Sn (at first 3.64 Å away) move about 0.1 Å inwards. At a charge of +2, one As atom nearby moves 3.8 Å, into the empty site, and then has 3 As at 2.53 to 2.56 Å.", "In HSE06 some of the charge is in a band at a charge of −1, so that state is left out.", "At a charge of 0 or above, the vacancy's holes can bond the anions around it in many ways. So further starting structures brought those anions together, or moved one towards the empty site. The most promising new structures, if any, were also relaxed in r²SCAN+rVV10, and count where it finds them clearly lower. A still lower one isn't ruled out. That near the valence-band top, and at so high a charge, (+2/−1) may not lie in the gap at all, given the error of the correction for the cell's size.", "These further numbers aren't settled. A state at a charge of −1 isn't counted, since some of the charge is in a band. If it is counted, then by HSE06's own states, at +2, +1, 0, −1 and −2, the metastable (−1/−2) lies 0.00 eV above the valence-band top. The energy of so spread a hole depends on the cell. At its one k-point, the perfect crystal's highest filled level lies 0.25 eV below the valence-band top, and the hole gains up to 0.07 eV by exchange with itself.", "At a charge of +2 it has in effect become As on Ca's site beside a vacancy of As. No barrier to that change was calculated, so a plain vacancy may persist, with other levels. Only the nearest neighbours are listed, so longer bonds may be left out.", "A charge of 0 came out stable in r²SCAN, and here its energy is only an estimate, so the level that skips it may be false.", "Separate calculations, on this crystal or similar ones, suggest that, at a charge of +2, the vacancy may have a lower structure than this search found. So the values that this is estimated to change most aren't given, and others may be off by some tenths of an eV. The other values and notes are for the structures that were found, which may persist behind a barrier that wasn't calculated.", "The remaining notes are on the crystal's structure and ground state.", "At its size, the gap in r²SCAN+rVV10 is typically 20 to 40% too narrow, by our tests, and can be under half the real one."], "on_the_method": {"known_error": "This sort of defect wasn't checked systematically, but donors' levels deeper than 0.1 eV were 0.3 eV from measured ones on average, and anion vacancies' 0.5 eV."}}, "run_times": {"this_property": ["Our DFT code, r²SCAN single point (26 atoms, 20 k-points): 49 s on 4 vCPUs (AMD EPYC).", "Our DFT code, r²SCAN single point (26 atoms, 72 k-points): 22 s on 16 vCPUs (AMD EPYC).", "Our DFT code, r²SCAN single point with band energies, 2 runs (26 atoms, 40 k-points): 20 s (bands at 21 k-points) and 45 s (bands at 75 k-points) on 16 vCPUs (AMD EPYC).", "Our DFT code, HSE06 single point with band energies (26 atoms, 24 k-points, bands at 7 k-points): 7.2 min on 32 vCPUs (AMD EPYC).", "Our DFT code, r²SCAN single point with band energies (26 atoms, 32 k-points, bands at 4 k-points): 47 s on 4 vCPUs (AMD EPYC).", "Our DFT code, r²SCAN DFPT Γ-point phonons, permittivity and Born charges with their ground state (26 atoms, 72 k-points, further k-points of its own for the field's response): 9.7 min on 16 vCPUs (AMD EPYC).", "pydefect, finite-size charge corrections, 31 runs: 2 to 4 s each on 4 vCPUs, summing to 76 s.", "Its runs, timed or not, include those on the perfect crystal, and the semilocal search for the defect's structures."]}}